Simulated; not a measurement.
{"formula": "Ti2NiRh2CuAl2", "space_group": "P-4m2", "property": "magnetic moments under pressure", "method": {"name": "r²SCAN, from cells of slightly less and more volume with the shape and atoms relaxed, at 0 K", "program": "dft", "known_error": "In our tests of r²SCAN on three strongly magnetic metals, the net moment's fall with pressure was within 12% of the measured one in two of them, but three times too small in YFe₂, and in 29 crystals whose d ln m/d ln V was 1 or more, another meta-GGA found no magnetic order in half, and typically differed by a factor of two in the rest."}, "caution": "The crystal's structure or ground state is in some doubt; see the notes after the results.", "structure": {"cell": {"a": 4.251, "c": 6.027}, "sites": [["Ti", "2g", 0, 0.5, 0.2469], ["Ni", "1a", 0, 0, 0], ["Rh", "1b", 0.5, 0.5, 0], ["Rh", "1d", 0, 0, 0.5], ["Cu", "1c", 0.5, 0.5, 0.5], ["Al", "2g", 0, 0.5, 0.7506]], "relaxed_in": "r²SCAN", "starting_structure": "a calculated one from the Open Quantum Materials Database"}, "values": {"log_moment_slope_with_log_volume": 0.8, "hydrostatic_bulk_modulus_GPa": 185}, "ground_state": {"method": "r²SCAN", "program": "dft", "energy_above_hull_meV_per_atom": 45, "magnetic_order": "antiferromagnetic"}, "notes_on_the_results": {"notes": ["With 2% less and more volume (steps of 0.02 in ln V), and the shape and atoms relaxed, in the same magnetic order, the pressure changes by +3.86 and −3.54 GPa, which is a bulk modulus of 185 GPa. Each 1% of volume changes a by 0.33% and c by 0.34%.", "The integral of the spin density's size, which is 0.16 μB per atom, changes by −1.60% when squeezed and by +1.58% when stretched, so d ln m/d ln V is 0.80.", "The remaining notes are on the crystal's structure and ground state.", "Only some starts reach its moments, and DFT often gives such a metal moments that the real one lacks, so this one's may not be real."]}, "run_times": {"this_property": ["r²SCAN relaxation in a fixed cell, 6 runs (16 atoms, 384 k-points, spin-polarised): from 33 s (1 step) to 3.4 min (3 steps) on 16 vCPUs, summing to 8.2 min."]}}